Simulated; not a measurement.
{"formula": "C16H28O2S2Si4", "space_group": "P-1", "property": "refractive index and optical absorption", "method": {"name": "r²SCAN+rVV10 by independent particles, moved to HSE06's gap, without excitons, local fields, phonons or spin–orbit coupling", "program": "dft", "known_error": "In our tests on three crystals of molecules or rare-gas atoms the refractive index was 6 to 9% too high, partly because their relaxed cells are denser than the measured ones."}, "notes": ["Local fields, which are strong in a molecule or a molecular ion, would lower the index most along its bonds, and can halve the birefringence, though they hardly changed a carbonate's.", "The onsets rest on HSE06's gap, which is too narrow in such crystals, and leave out excitons, which lower a real edge and so take back much of that error, or reverse it. In our two tests, that gap lay 0.3 and 0.4 eV above the measured edge of absorption.", "Coordinates of k are in the reciprocal axes of the conventional cell.", "The remaining notes are on the crystal's structure and ground state.", "In a crystal of molecules, the gap in r²SCAN+rVV10 was typically 35 to 45% narrower than by G₀W₀ in our tests."], "caution": "Some of these results are doubtful; see the notes after them.", "structure": {"cell": {"a": 6.631, "b": 8.067, "c": 11.296, "alpha": 73.63, "beta": 72.96, "gamma": 73.69}, "sites": [["H", "2i", -0.0198, 0.2994, 0.3584], ["H", "2i", 0.0033, 0.3437, 0.5699], ["H", "2i", 0.0733, 0.3712, 0.7774], ["H", "2i", 0.1312, 0.2156, 0.2225], ["H", "2i", 0.1282, 0.0775, 0.3755], ["H", "2i", 0.1325, 0.8929, 0.2128], ["H", "2i", 0.1889, 0.5136, 0.9218], ["H", "2i", 0.1932, 0.8426, 0.0623], ["H", "2i", 0.2125, 0.2853, 0.9889], ["H", "2i", 0.2365, 0.7895, 0.746], ["H", "2i", 0.3402, 0.9745, 0.0906], ["H", "2i", 0.3612, 0.8472, 0.8427], ["H", "2i", 0.3554, 0.4078, 0.0299], ["H", "2i", 0.3443, 0.9813, 0.6909], ["Si", "2i", 0.366, 0.2885, 0.3241], ["Si", "2i", 0.4665, 0.6592, 0.1828], ["C", "2i", 0.1297, 0.2123, 0.3201], ["C", "2i", 0.1637, 0.325, 0.5841], ["C", "2i", 0.202, 0.3401, 0.6968], ["C", "2i", 0.2644, 0.8606, 0.1326], ["C", "2i", 0.302, 0.3914, 0.9519], ["C", "2i", 0.3495, 0.2882, 0.4918], ["C", "2i", 0.37, 0.8447, 0.745], ["C", "2i", 0.4184, 0.3139, 0.6938], ["O", "2i", 0.3411, 0.4946, 0.2412], ["S", "2i", 0.4308, 0.7303, 0.4504]], "relaxed_in": "r²SCAN+rVV10", "starting_structure": "a measured one from the Crystallography Open Database"}, "values": {"refractive_index_at_long_wavelengths": 1.69, "electronic_permittivity": 2.86, "refractive_index_at_589_nm": 1.72, "refractive_index_at_589_nm_by_polarisation": {"at 23° from b": 1.59, "at 37° from a": 1.78, "at 18° from c": 1.8}, "birefringence_at_long_wavelengths": 0.19, "birefringence_at_589_nm": 0.218, "abbe_number": 29, "onset_of_direct_absorption_at_1_per_μm_eV": 4.9, "onset_above_band_gap_eV": 0.15, "onset_of_direct_absorption_at_10_per_μm_eV": 4.95, "direct_absorption_at_589_nm_per_μm": 0, "efficiency_of_an_ideal_solar_cell_0.5_μm_thick_by_direct_absorption_percent": 0.0}, "ground_state": {"method": "r²SCAN+rVV10", "program": "dft", "energy_above_hull_meV_per_atom": 119, "magnetic_order": "none"}, "notes_on_the_results": {"notes": ["Every transition is moved up by 0.74 eV, which makes the least direct gap 4.76 eV, as in HSE06. That is also its band gap.", "The transition across r²SCAN+rVV10's least direct gap, at the zone-boundary point k = (0.5, 0.5, 0), is forbidden or nearly so: its Kane energy 2|p|²/m is under 0.01 eV. The first transition at that point whose mean Kane energy is 1 eV or more lies 0.26 eV higher.", "Some polarisation reaches 1 per μm at 4.81 eV, but from 5.68 to 5.86 eV none does, and only at 6.09 eV do they all. The first polarisation lies at 46° from c and the last at 20° from c, 48° apart. In between, the strongest absorption falls back to 0.00 per μm, at 5.73 eV.", "Up to 12 eV, the mean ε₂, smoothed by 0.1 eV, has peaks of 4.4 at 5.1 eV, 0.94 at 6.5 eV, 1.5 at 7.0 eV and 3.7 at 10.7 eV.", "A weaker band lies below the main absorption, and the onset at 1 per μm may be either's."]}, "run_times": {"this_property": ["HSE06 single point with band energies (52 atoms, 12 k-points, bands at 7 k-points): 18 s on 16 vCPUs (AMD EPYC).", "r²SCAN+rVV10 single point with independent-particle optics (52 atoms, 40 k-points, 20-point k-mesh for the optics, 195 bands, k·p interpolation between the k-points): 36 s on 16 vCPUs (AMD EPYC).", "r²SCAN+rVV10 single point with independent-particle optics (52 atoms, 40 k-points, 1 k-point for the optics, 80 empty bands): 21 s on 16 vCPUs (AMD EPYC).", "Together these used 20 vCPU-minutes."]}}